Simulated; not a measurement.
{"formula": "Li3AsO4", "space_group": "Pmn2_1", "property": "relaxed structure and formation energy", "method": {"name": "r²SCAN", "program": "dft", "known_error": "On oxides and halides in our tests, it missed measured formation enthalpies by 0.07 eV per atom and volumes by 1% on average. Its competing phases and elements may have used any of our builds. Put on one zero, their energies agreed within 0.13 meV per atom in nine of ten, but about one magnetic run in fifty ended in another state."}, "notes": ["A learned potential took the relaxation's first steps, and DFT finished it. No distortion of lower symmetry was looked for, except any that an order of spins or orbitals brings, so the crystal may be unstable against one.", "The hull is built from a list of measured and predicted phases of these elements, in the same method. Most of those were relaxed by a learned potential and then loosely by DFT, which in a few left the potential's cell as it was.", "A label such as Li1 counts that element's sites, in the structure's order.", "The formation energy is relative to bcc Li, black As (not its usual form) and O₂ molecules.", "The gap in r²SCAN is typically 20 to 30% too narrow, by our tests."], "caution": "Some of these results are doubtful; see the notes after them.", "values": {"formation_energy_eV_per_atom": -2.087, "energy_above_hull_meV_per_atom": 0, "cohesive_energy_eV_per_atom": 4.46, "band_gap_eV": 5.24, "gap_is_direct": false, "least_direct_gap_eV": 5.36, "density_g_per_cm3": 3.2, "volume_Å3_per_atom": 10.36, "magnetic_order": "none", "dimensions_of_bonding": 3, "is_polar": true, "nearest_neighbours_Å": {"As–O": 1.69, "Li–O": 1.93}, "neighbours": {"Li1": "4 O (1 at 1.97, 1 at 1.98 and 2 at 1.99 Å) [LiO₄ tetrahedron, angles 106 to 121°]", "Li2": "4 O (1 at 1.93, 1 at 1.95 and 2 at 1.96 Å) [LiO₄ tetrahedron, angles 107 to 114°]", "As": "4 O (2 at 1.69 and 2 at 1.70 Å) [AsO₄ tetrahedron]", "O1": "1 As at 1.69 Å and 3 Li (2 at 1.96 and 1 at 1.98 Å)", "O2": "1 As at 1.69 Å and 3 Li (2 at 1.93 and 1 at 1.97 Å)", "O3": "1 As at 1.70 Å and 3 Li (1 at 1.95, 1 at 1.96 and 1 at 1.99 Å)"}, "shortest_distances_of_other_pairs_Å": {"Li–Li": 3.05}, "lowest_mixture_of_other_formulas": [{"formula": "Li4As2O7", "space_group": "P-1", "share_of_atoms": 0.542, "formation_energy_eV_per_atom": -1.928, "structure_is_by_analogy": true}, {"formula": "Li5AsO5", "space_group": "C2/m", "share_of_atoms": 0.458, "formation_energy_eV_per_atom": -1.956, "structure_is_by_analogy": true}], "energy_above_that_mixture_meV_per_atom": -146}, "measured": ["The measured enthalpy of formation is −2.205 eV per atom, at room temperature, taken here to be of the form with space group Pmn2_1 (quoted by Friedrich et al., arXiv:1811.08952, 2018).", "A measured enthalpy of formation is usually for about 298 K, and from the elements in their standard states. It includes zero-point motion and the heat that the compound and its elements take up from 0 K, which a calculated formation energy leaves out.", "Measured: density 3.07 g/cm³ (orthorhombic, 288 K).", "Measured: formation enthalpy -1702.4 kJ/mol (298.15 K).", "Measured: formation enthalpy -2.1032 eV/atom (orthorhombic, 298 K).", "Measured: formation enthalpy -1702.4 kJ/mol (298 K)."], "structure": {"cell": {"a": 6.25, "b": 5.366, "c": 4.943}, "sites": [["Li", "2a", 0, 0.1655, 0], ["Li", "4b", 0.2478, 0.331, 0.4999], ["As", "2a", 0, 0.8296, 0.4924], ["O", "2a", 0, 0.1285, 0.602], ["O", "2a", 0, 0.8245, 0.1498], ["O", "4b", 0.2219, 0.6804, 0.6047]], "relaxed_in": "r²SCAN", "before_relaxation": {"source": "a calculated one from the Materials Project", "space_group": "Pmn2_1", "cell": {"a": 6.232, "b": 5.366, "c": 4.938}, "sites": [["Li", "2a", 0, 0.1649, 0], ["Li", "4b", 0.2477, 0.3309, 0.4995], ["As", "2a", 0, 0.8298, 0.4928], ["O", "2a", 0, 0.1301, 0.6036], ["O", "2a", 0, 0.8247, 0.1483], ["O", "4b", 0.2235, 0.6799, 0.6061]]}}, "notes_on_the_results": {"notes": ["Through its 4 O, each Li shares corners with 8 Li (Li–O–Li 101 to 109°) and 4 As. Through its 4 O, As shares corners with 12 Li.", "Another structure of this formula, one from the Materials Project in space group Pnma, lies 5 meV per atom above the crystal, which counts as a tie, and its volume is about 2% larger.", "The relaxed crystal is itself among the listed phases, one from the Materials Project, and the Materials Project or the COD lists a sample in its space group.", "No moments survive from a start with parallel spins.", "The band gap is indirect, from the zone-boundary point k = (0, 0.5, 0) to Γ. The least direct gap lies at Γ. Here k is in the reciprocal axes of the conventional cell."]}, "run_times": {"relaxation_and_ground_state": ["r²SCAN single point, 2 runs (16 atoms): 14 s (72 k-points, spin-polarised) and 20 s (240 k-points) on 4 vCPUs (AMD EPYC).", "r²SCAN relaxation (16 atoms, 72 k-points, 5 steps): 16 s on 4 vCPUs (AMD EPYC).", "r²SCAN single point with band energies (16 atoms, 72 k-points, bands at 91 k-points): 8 s on 16 vCPUs (AMD EPYC).", "r²SCAN single point with band energies (16 atoms, 72 k-points, bands at 8 k-points): 7 s on 4 vCPUs (AMD EPYC).", "Together these used 5.9 vCPU-minutes."]}}